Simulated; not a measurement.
{"formula": "C4H18B10N2", "space_group": "C2/c", "property": "electric field gradients and quadrupole couplings", "method": {"name": "r²SCAN+rVV10", "program": "dft", "known_error": "In our tests on 74 crystals, 83 quadrupole couplings of various elements lay typically 10% from the measured ones, and within 25% four times in five, though small ones can be far off."}, "notes": ["The gradients are for atoms at rest. Vzz is the tensor's principal value of largest size. A coupling is the size of eQVzz/h, for the isotope's tabulated quadrupole moment Q (Stone, IAEA, INDC(NDS)-0833, 2021). A site's number counts its element's sites in the structure's order.", "Our tests had no ²H, and no ¹⁴N in a molecule. Where water or a CH₃, NH₃ or NH₄ group turns, a measured coupling is an average, and can be far smaller.", "The remaining notes are on the crystal's structure and ground state.", "In a crystal of molecules, the gap in r²SCAN+rVV10 was typically 35 to 45% narrower than by G₀W₀ in our tests."], "caution": "Some of these results are doubtful; see the notes after them.", "values": {"sites": {"C1": {"Vzz_1e21_V_per_m2": -3.68, "asymmetry": 0.13}, "C2": {"Vzz_1e21_V_per_m2": 2.44, "asymmetry": 0.12}, "H1": {"Vzz_1e21_V_per_m2": 1.93, "asymmetry": 0.13, "isotope": "2H", "quadrupole_coupling_size_MHz": 0.134, "highest_NQR_line_MHz": 0.105}, "H2": {"Vzz_1e21_V_per_m2": 2.0, "asymmetry": 0.04, "isotope": "2H", "quadrupole_coupling_size_MHz": 0.139, "highest_NQR_line_MHz": 0.105}, "H3": {"Vzz_1e21_V_per_m2": 2.02, "asymmetry": 0.01, "isotope": "2H", "quadrupole_coupling_size_MHz": 0.139, "highest_NQR_line_MHz": 0.105}, "H4": {"Vzz_1e21_V_per_m2": -1.07, "asymmetry": 0.17, "isotope": "2H", "quadrupole_coupling_size_MHz": 0.074, "highest_NQR_line_MHz": 0.059}, "H5": {"Vzz_1e21_V_per_m2": 2.01, "asymmetry": 0.03, "isotope": "2H", "quadrupole_coupling_size_MHz": 0.139, "highest_NQR_line_MHz": 0.105}, "H6": {"Vzz_1e21_V_per_m2": 2.63, "asymmetry": 0.04, "isotope": "2H", "quadrupole_coupling_size_MHz": 0.182, "highest_NQR_line_MHz": 0.138}, "H7": {"Vzz_1e21_V_per_m2": 2.0, "asymmetry": 0.05, "isotope": "2H", "quadrupole_coupling_size_MHz": 0.138, "highest_NQR_line_MHz": 0.106}, "H8": {"Vzz_1e21_V_per_m2": 2.68, "asymmetry": 0.04, "isotope": "2H", "quadrupole_coupling_size_MHz": 0.185, "highest_NQR_line_MHz": 0.141}, "H9": {"Vzz_1e21_V_per_m2": 2.69, "asymmetry": 0.04, "isotope": "2H", "quadrupole_coupling_size_MHz": 0.186, "highest_NQR_line_MHz": 0.141}, "B1": {"Vzz_1e21_V_per_m2": 1.25, "asymmetry": 0.85, "Vzz_axis": "towards a neighbouring H", "isotope": "11B", "quadrupole_coupling_size_MHz": 1.23, "highest_NQR_line_MHz": 0.682}, "B2": {"Vzz_1e21_V_per_m2": -0.82, "asymmetry": 0.17, "Vzz_axis": "towards a neighbouring H", "isotope": "11B", "quadrupole_coupling_size_MHz": 0.803, "highest_NQR_line_MHz": 0.404}, "B3": {"Vzz_1e21_V_per_m2": -1.09, "asymmetry": 0.11, "Vzz_axis": "at 13° to the line to its nearest atom, an H", "isotope": "11B", "quadrupole_coupling_size_MHz": 1.07, "highest_NQR_line_MHz": 0.535}, "B4": {"Vzz_1e21_V_per_m2": 1.51, "asymmetry": 0.68, "Vzz_axis": "towards a neighbouring N", "isotope": "11B", "quadrupole_coupling_size_MHz": 1.49, "highest_NQR_line_MHz": 0.799}, "B5": {"Vzz_1e21_V_per_m2": 1.23, "asymmetry": 0.84, "Vzz_axis": "towards a neighbouring H", "isotope": "11B", "quadrupole_coupling_size_MHz": 1.21, "highest_NQR_line_MHz": 0.672}, "N": {"Vzz_1e21_V_per_m2": -2.42, "asymmetry": 0.19, "isotope": "14N", "quadrupole_coupling_size_MHz": 1.2, "highest_NQR_line_MHz": 0.955}}}, "structure": {"cell": {"a": 15.005, "b": 10.859, "c": 7.677, "beta": 112.27}, "sites": [["C", "8f", 0.2041, 0.097, 0.3178], ["C", "8f", 0.2271, 0.4194, 0.4943], ["H", "8f", 0.0511, 0.0385, 0.8922], ["H", "8f", 0.0595, 0.2192, 0.4282], ["H", "8f", 0.0785, 0.4409, 0.6775], ["H", "8f", 0.0819, 0.1285, 0.6761], ["H", "8f", 0.1171, 0.3464, 0.073], ["H", "8f", 0.1606, 0.3705, 0.4781], ["H", "8f", 0.2068, 0.219, 0.8308], ["H", "8f", 0.2102, 0.4828, 0.9676], ["H", "8f", 0.2435, 0.1161, 0.6061], ["B", "8f", 0.0336, 0.2155, 0.5572], ["B", "8f", 0.0485, 0.3447, 0.7067], ["B", "8f", 0.0674, 0.2929, 0.9346], ["B", "8f", 0.0799, 0.1344, 0.9698], ["B", "8f", 0.123, 0.215, 0.8024], ["N", "8f", 0.1499, 0.1116, 0.1665]], "relaxed_in": "r²SCAN+rVV10", "starting_structure": "a measured one from the Crystallography Open Database"}, "ground_state": {"method": "r²SCAN+rVV10", "program": "dft", "energy_above_hull_meV_per_atom": 253, "magnetic_order": "none"}, "notes_on_the_results": {"notes": ["By Löwdin's projections, B1's p orbital along the axis of Vzz holds 0.67 electrons, and the two across it 0.88 each on average; B4's p orbital along the axis of Vzz holds 0.64 electrons, and the two across it 0.89 each on average; B5's p orbital along the axis of Vzz holds 0.68 electrons, and the two across it 0.88 each on average. These counts move charge from anions to cations, so they compare only between sites with like neighbours, and to about 0.03 electron. In our tests such counts followed large changes of a gradient, but not always those of about 10%.", "Where the asymmetry is near 1, Vzz's sign and axis say little."]}, "run_times": {"this_property": ["r²SCAN+rVV10 single point with electric field gradients (68 atoms, 75 k-points): 15 s on 16 vCPUs (AMD EPYC).", "r²SCAN+rVV10 single point (68 atoms, 75 k-points): 20 s on 16 vCPUs (AMD EPYC).", "Together these used 9.3 vCPU-minutes."]}}